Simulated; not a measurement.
{"formula": "Ag3Fe(AsO4)2", "space_group": "C2/m", "property": "orbital make-up of the electronic states", "method": {"name": "r²SCAN+U (U = 2.5 eV on Fe), with Löwdin's projections of the states", "program": "our DFT code", "known_error": "In our tests on eleven compounds of Cr to Ni, VASP's U, which acts on other orbitals than our DFT code's, gave the d states 1 to 9 points more of the valence edge, in one made the lowest empty state another band's, and moved the d states' centre up by up to 0.4 eV and the anion's p down by up to 0.6 in the five where those were compared, while another choice of orbitals often changes a share by 10 to 60% of itself."}, "notes": ["Our DFT code projects the states on free atoms' orbitals, made orthogonal by Löwdin's method, and our own script averages over energy, so counts and shares are approximate.", "A shell's centre is the mean energy of the middle 80% of its filled states, over all its element's atoms, and its marks are the means around their 10% and 90% points. Its count includes its share of the bonds, so a formally empty shell has one too.", "What a shell has below the lowest energy that is counted, as in the 2s bands of N, O and F, is left out, so its count can be short.", "Energies are from the valence-band top, and states are counted down to −12 eV, or −17 for As 4s. A shell may have gaps between its marks, so its centre is a mean and needn't be a level. Weight in a distant band can pull a mark far out, and the centre too.", "The U lowers the filled states of the shell that it acts on and raises the empty ones, so these figures depend on its size.", "The shares of the highest filled and the lowest empty state are means over any states that are degenerate with them. Those within 0.3 eV can differ, since a flatter band nearby can outweigh that state.", "The rest of the states lies in shells that aren't named, such as most elements' outer s, or in no orbital, as between the atoms. At the lowest empty state it is so large that the named shells are a poor description. Most metals' empty p shells aren't projected on, so their neighbours' counts and shares take in part of that weight.", "The remaining notes are on the crystal's structure and ground state.", "In our tests on oxides, the gap in r²SCAN with a U missed measured ones by 0.5 eV on average, and was about as often too wide as too narrow.", "r²SCAN+U can choose the wrong magnetic order, or give one to a crystal that really has none."], "structure": {"cell": {"a": 8.837, "b": 5.576, "c": 7.3, "beta": 93.97}, "sites": [["Ag", "2a", 0, 0, 0], ["Ag", "4i", 0.3271, 0, 0.8154], ["Fe", "2c", 0, 0, 0.5], ["As", "4i", 0.3421, 0, 0.3039], ["O", "4i", 0.227, 0, 0.478], ["O", "4i", 0.2414, 0, 0.0998], ["O", "8j", 0.0386, 0.2581, 0.6934]], "relaxed_in": "r²SCAN+U (U = 2.5 eV on Fe)", "starting_structure": "a calculated one, made by putting other elements into a structure from the Materials Project or the Crystallography Open Database and relaxing it with the learned potential PET-OMat"}, "values": {"filled_shells": {"Ag 4d": {"electrons_per_atom": 9.9, "centre_eV": -1.79, "lower_mark_eV": -3.5, "upper_mark_eV": -0.7}, "Fe 3d": {"electrons_per_atom": 5.6, "centre_eV": -6.74, "lower_mark_eV": -8.2, "upper_mark_eV": -2.9}, "As 4s": {"electrons_per_atom": 0.5, "centre_eV": -9.75, "lower_mark_eV": -10.1, "upper_mark_eV": -7.1}, "As 4p": {"electrons_per_atom": 1.2, "centre_eV": -5.91, "lower_mark_eV": -7.3, "upper_mark_eV": -3.1}, "O 2p": {"electrons_per_atom": 5.0, "centre_eV": -3.72, "lower_mark_eV": -7.2, "upper_mark_eV": -1.1}}, "shares_within_0.3_eV_of_the_valence_band_top_percent": {"Ag 4d": 60, "O 2p": 32, "Fe 3d": 1, "As 4p": 1, "the rest": 6}, "shares_within_0.3_eV_of_the_conduction_band_bottom_percent": {"Fe 3d": 72, "O 2p": 6, "As 4s": 3, "Ag 4d": 1, "As 4p": 1, "the rest": 18}, "shares_of_the_highest_filled_state_percent": {"Ag 4d": 55, "O 2p": 38, "Fe 3d": 2, "the rest": 5}, "shares_of_the_lowest_empty_state_percent": {"As 4s": 8, "Ag 4d": 6, "O 2p": 6, "Fe 3d": 1, "the rest": 78}}, "ground_state": {"method": "r²SCAN+U", "program": "our DFT code", "energy_above_hull_meV_per_atom": 6, "magnetic_order": "antiferromagnetic"}, "run_times": {"this_property": ["Our DFT code, r²SCAN+U single point with density of states (28 atoms, 60 k-points, 528-point k-mesh for the density of states, spin-polarised): 2.2 min on 16 vCPUs (AMD EPYC)."]}}